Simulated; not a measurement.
{"formula": "Ta5Mo2", "space_group": "P-1", "property": "Bader charges", "method": {"name": "r²SCAN, with Bader's analysis of the density", "program": "our DFT code", "known_error": "In our tests on over 100 crystals, our DFT code's and VASP's mean charges of an element differed by 0.01 e in the median, and by about 0.3 e at most, in perchlorates, where our DFT code's match a calculation with all the electrons."}, "notes": ["A Bader charge is not an oxidation state: in a salt it's usually smaller, and in an alloy it also counts how the atoms share the space.", "Our own script averages the atoms' charges, and gives any maximum of the density on a bond between two like atoms of a non-metal or metalloid to those atoms.", "Electrons between the atoms, as in an electride, count as an atom's unless the density has a maximum there.", "The values leave out spin–orbit coupling."], "caution": "The crystal's structure or ground state is in some doubt; see the notes after the results.", "structure": {"cell": {"a": 2.869, "b": 6.983, "c": 7.051, "alpha": 117.91, "beta": 97.03, "gamma": 97.77}, "sites": [["Ta", "1a", 0, 0, 0], ["Ta", "2i", 0.1656, 0.5661, 0.8563], ["Ta", "2i", 0.4309, 0.7225, 0.5712], ["Mo", "2i", 0.282, 0.1429, 0.7136]], "relaxed_in": "r²SCAN", "starting_structure": "a calculated one from the Alexandria database"}, "values": {"mean_charges_e": {"Ta": 0.17, "Mo": -0.42}, "mean_basin_volumes_Å3": {"Ta": 17.1, "Mo": 17.8}}, "ground_state": {"method": "r²SCAN", "program": "our DFT code", "energy_above_hull_meV_per_atom": 70, "magnetic_order": "none"}, "notes_on_the_results": {"notes": ["The remaining notes are on the crystal's structure and ground state.", "The crystal lies 70 meV per atom above another structure of this formula, one from Alexandria in space group C2/m."]}, "run_times": {"this_property": ["Our DFT code, r²SCAN single point with Bader charges (7 atoms, 833 k-points): 35 s on 16 vCPUs (Intel Xeon)."]}}